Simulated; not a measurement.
{"title": "Dissociative adsorption, on bare Al(111): SiMe₃(NMe₂) dissociates at its bond to NMe₂", "sort": "dissociative adsorption", "process": "Steps of this sort occur in an inhibitor's adsorption for area-selective deposition. These molecules and this surface are one of many combinations that were calculated for comparison, and need not be a working process.", "equation": "SiMe₃(NMe₂) → SiMe₃* + NMe₂*", "notation": "A star marks what is bound to the surface. Me is methyl and NMe₂ is dimethylamido.", "surface": "bare Al(111)", "molecules": ["SiMe₃(NMe₂), (dimethylamino)trimethylsilane (DMATMS)"], "series": [{"series": "on several surfaces: SiMe₃(NMe₂) dissociates at its bond to NMe₂", "what_changes": "the surface", "here": "bare Al(111)"}, {"series": "on bare Al(111): SiMe₃L dissociates at its bond to L", "what_changes": "the ligand L", "here": "NMe₂"}], "method": {"slab": "The slab was cut from the bulk crystal, with 4 atomic layers. The lowest 2 are held at the bulk's places. The cell has r²SCAN+rVV10's own lattice constants. For this record DFT relaxed all but the 32 held atoms of the slab's 64 (Al₆₄), in a periodic cell of 11.28 by 11.28 Å at 120° (1.10 nm²) that is 25 Å high.", "dft": "Plane-wave PAW DFT in our DFT code, with a cutoff of 510 eV (around which the plane waves fade out), a 3×3 mesh of k-points centred on Γ, Gaussian smearing of 0.2 eV and a dipole correction. Each gas is one molecule in a box, at the same cutoff. Structures were converged on r²SCAN+rVV10's own forces, to 0.03 eV/Å unless a doubt says otherwise, by our optimiser, in which a learned potential only chooses the next point. Each energy is then a single point with a search for lower electronic states, magnetic ones included. The values in rev-vdW-DF2 and RPBE are such single points on r²SCAN+rVV10's structures, and not those methods' own minima or saddles. RPBE has no dispersion term, so can put a state that dispersion binds, as it does a large adsorbed molecule, far too high.", "search": "Paths were searched with the potential PET-MAD (PET-MAD-S 1.6, learned from r²SCAN without spin), with D3(BJ) added. From 3 choices of reacting atoms it relaxed 196 poses with the bonds half made, tried to climb from 31 of them to saddles, and drove the bonds from 20 other starts, and found 29 paths, repeats included. The choices were of these sorts: over one Al atom; with the molecule's Si brought to an Al atom bonded to nine Al, and its N to an Al atom bonded to nine Al; with only the ligand brought to an Al atom bonded to nine Al. A second learned potential made 147 further searches for saddles and relaxed 200 poses of the adsorbed gas. 7 of the lowest paths were then tried in DFT. The record gives one that runs downhill from the gas if there is one, and otherwise the lowest, preferring those without side reactions. Each saddle has a negative curvature in DFT, and was followed down on both sides. A lower path, or another reaction altogether, may exist. Any barrier between the gas and the path's start wasn't searched for in DFT. For the product, DFT also began from a like step's form, with this step's elements put in and relaxed on a learned potential.", "zero_point_terms": "They are harmonic, from the vibrations of 9 atoms at and around the reacting bonds, with all the others held. Each is for r²SCAN+rVV10's own states, and needn't suit a method whose value is between others. None is given for a value whose free molecule isn't wholly among those atoms.", "warnings": "The optimiser's points go through the program's interface for dynamics, which can warn of a trajectory's energy whenever the search jumps to an unrelated structure. A real change of electronic state at a given structure shows against its single point, and is then listed as a doubt."}, "known_errors": ["This sort of step missed our check against measurements. Against 10 barriers from the gas to the dissociation of H₂, CH₄ and NH₃ on elemental metals, derived from experiments, r²SCAN+rVV10 was off by 0.34 eV on average (55% of their mean size), and too low in 9. Of 24 differences over 0.3 eV between those cases, r²SCAN+rVV10 had the right sign in 24, and was off by 0.26 eV (35%) on average. Most of the references are for a rigid face, where ours relaxes. That of H₂ on Ru is on the way in from the gas, where ours is a later saddle. No precursor was checked.", "In 97 random steps of this kind, searched with one potential, a second search with twice the tries found a path more than 0.1 eV lower, or one with no barrier, in 16, where barriers averaged 0.9 eV. Three slower ones hadn't ended, and neither search can find a mechanism that wasn't among its routes.", "On our structures, mostly of non-metals, VASP's single points repeated 133 of r²SCAN+rVV10's barriers to 0.008 eV on average (1% of their mean size), and 159 reaction energies to 0.012 eV (1%). A finer k-mesh moved such values by under 0.01 eV on average (under 1%), and by 0.17 eV at most.", "Energies are electronic ones, extrapolated to no smearing, with no zero-point, thermal or entropy terms and no spin–orbit coupling. They hold for this slab and coverage, and the slab's size wasn't varied for this case."], "reacting_bonds": {"site_and_mechanism": "with the molecule's Si brought to an Al atom bonded to nine Al, and its N to an Al atom bonded to nine Al", "bonds_to_break": ["Si65–N79"], "pairs_that_the_search_drew_together": ["Si65–Al51", "N79–Al52"]}, "outcome": "One saddle was found on the path.", "values": [{"quantity": "barrier", "definition": "The energy of the saddle less that of the path's start.", "eV": {"r²SCAN+rVV10": 1.42, "rev-vdW-DF2": 1.28, "RPBE": 1.47}, "agreement": "The slab's 2 methods with dispersion span 0.14 eV, or 10% of r²SCAN+rVV10's value.", "zero_point_term_to_add_eV": {"r²SCAN+rVV10": -0.04}}, {"quantity": "saddle's energy from the gas", "definition": "The energy of the saddle less that of the reactants apart. It's negative where the saddle lies below the gas's level.", "eV": {"r²SCAN+rVV10": 0.78, "rev-vdW-DF2": 0.57, "RPBE": 1.91}, "agreement": "The slab's 2 methods with dispersion agree on the sign, and span 0.21 eV, or 27% of r²SCAN+rVV10's value. RPBE, without dispersion, has the same sign as r²SCAN+rVV10."}, {"quantity": "reverse barrier", "definition": "The energy of the saddle less that of the path's end.", "eV": {"r²SCAN+rVV10": 0.81, "rev-vdW-DF2": 0.8, "RPBE": 0.95}, "agreement": "The slab's 2 methods with dispersion span 0.01 eV, or 1% of r²SCAN+rVV10's value.", "zero_point_term_to_add_eV": {"r²SCAN+rVV10": -0.02}}, {"quantity": "largest rise", "definition": "Each method's own largest rise from one state to a later one, between the reactants and the products, among the states that it calculated. In r²SCAN+rVV10 it's from the path's start to the saddle.", "eV": {"r²SCAN+rVV10": 1.42, "rev-vdW-DF2": 1.28, "RPBE": 1.91}, "agreement": "The slab's 2 methods with dispersion span 0.14 eV, or 10% of r²SCAN+rVV10's value.", "zero_point_term_to_add_eV": {"r²SCAN+rVV10": -0.04}}, {"quantity": "adsorption energy", "definition": "The energy of the path's start less that of the reactants apart. It's negative where the gas binds, before it reacts. Only places near the reacting sites were searched.", "eV": {"r²SCAN+rVV10": -0.63, "rev-vdW-DF2": -0.71, "RPBE": 0.43}, "agreement": "The slab's 2 methods with dispersion agree on the sign, and span 0.08 eV, or 13% of r²SCAN+rVV10's value. RPBE, without dispersion, has the opposite sign to r²SCAN+rVV10."}, {"quantity": "reaction energy", "definition": "The energy of the path's end less that of the reactants apart. It's negative where the step releases energy. The product is the minimum in which this path ends, and may not be the lowest.", "eV": {"r²SCAN+rVV10": -0.03, "rev-vdW-DF2": -0.23, "RPBE": 0.96}, "agreement": "The slab's 2 methods with dispersion agree on the sign, and span 0.20 eV."}, {"quantity": "reaction energy to the lowest product found", "definition": "The same equation's energy, to the lowest product found, which DFT relaxed from a form that this or a like step had reached. This case's series take this value. In it Si65 is bonded to C66, C74, C70 and Al53; N79 is bonded to C78, C80, Al62 and Al51.", "eV": {"r²SCAN+rVV10": -0.32, "rev-vdW-DF2": -0.51, "RPBE": 0.7}, "agreement": "The slab's 2 methods with dispersion agree on the sign, and span 0.19 eV, or 59% of r²SCAN+rVV10's value. RPBE, without dispersion, has the opposite sign to r²SCAN+rVV10."}], "notes": ["No rate is given, since the barrier or the vibrations that were calculated don't support one."], "states": {"about": "All of these are r²SCAN+rVV10's, unless a key names another method. An atom's number is its place in the cell, and a bonded neighbour is any atom within about 1.3 times the sum of the covalent radii, which at a saddle can be a mere contact. Energies count from the surface before the step, with any arriving gas far away. An imaginary wavenumber is from DFT's curvature along a direction that the optimiser's model gave, so its size is a lower limit. Bader's charges are left out where their basins were doubtful, and on a slab with covalent bonds between like atoms, where their signs can mislead. Löwdin's are on another scale, and are too positive by the electrons that their orbitals miss, as their mean shows. Where a molecule has no bound empty level, its LUMO is a state of its box. The dipole is the whole cell's, and is positive where its positive end is on top.", "in_order": [{"state": "the surface before the step", "is": "a minimum", "bonded_neighbours_Å": {"Al51": "9 Al at 2.82 to 2.83", "Al52": "9 Al at 2.82 to 2.83"}, "loewdin_charges_e": {"Al51": 0.05, "Al52": 0.05, "mean of all atoms": 0.05}, "work_function_eV": 4.14, "dipole_e_Å": 0.0}, {"state": "the arriving gas", "is": "a molecule of SiC₅H₁₅N", "lengths_Å": {"Si65–N79": 1.73}, "bonded_neighbours_Å": {"Si65": "N79 1.73, C70 1.87, C66 1.87, C74 1.88", "N79": "C80 1.45, C78 1.45, Si65 1.73"}, "bader_charges_e": {"Si65": 3.02, "N79": -1.51}, "loewdin_charges_e": {"Si65": 1.33, "N79": -0.48, "mean of all atoms": 0.03}, "homo_lumo_gap_eV": {"r²SCAN+rVV10": 4.76}}, {"state": "the path's start", "is": "a minimum", "energy_eV": -0.63, "lengths_Å": {"Si65–N79": 1.83, "Si65–Al51": 4.56, "N79–Al52": 2.26}, "bonded_neighbours_Å": {"Al51": "9 Al at 2.80 to 2.86", "Al52": "N79 2.26, Al51 2.86, Al63 2.86, Al64 2.87, Al56 2.89, Al53 2.90, Al49 2.90", "Si65": "N79 1.83, C74 1.86, C70 1.86, C66 1.88", "N79": "C80 1.49, C78 1.49, Si65 1.83, Al52 2.26"}, "loewdin_charges_e": {"Al51": 0.0, "Al52": 0.23, "Si65": 1.29, "N79": -0.41, "mean of all atoms": 0.05}, "work_function_eV": 2.91, "dipole_e_Å": 0.74}, {"state": "the saddle", "is": "a saddle", "energy_eV": 0.78, "lengths_Å": {"Si65–N79": 2.33, "Si65–Al51": 2.86, "N79–Al52": 1.96}, "imaginary_wavenumber_per_cm": 155, "bonded_neighbours_Å": {"Al51": "9 Al at 2.80 to 3.06, Si65 2.86", "Al52": "N79 1.96, Al51 2.80, Al63 2.85, Al64 2.86, Al49 2.88, Al56 2.89, Al53 2.91, Al35 3.15", "Si65": "C70 1.89, C66 1.90, C74 1.93, N79 2.33, Al51 2.86", "N79": "C80 1.47, C78 1.47, Al52 1.96, Si65 2.33"}, "loewdin_charges_e": {"Al51": -0.05, "Al52": 0.33, "Si65": 1.0, "N79": -0.41, "mean of all atoms": 0.05}, "work_function_eV": 3.69, "dipole_e_Å": 0.26}, {"state": "the path's end", "is": "a minimum", "energy_eV": -0.03, "lengths_Å": {"Si65–N79": 3.97, "Si65–Al51": 2.55, "N79–Al52": 1.85}, "bonded_neighbours_Å": {"Al51": "Si65 2.55, 9 Al at 2.83 to 3.05", "Al52": "N79 1.85, Al63 2.86, Al49 2.87, Al64 2.88, Al56 2.89, Al51 2.92, Al53 2.93", "Si65": "C66 1.88, C70 1.88, C74 1.89, Al51 2.55", "N79": "C78 1.45, C80 1.45, Al52 1.85"}, "loewdin_charges_e": {"Al51": -0.08, "Al52": 0.38, "Si65": 0.91, "N79": -0.45, "mean of all atoms": 0.05}, "work_function_eV": 3.86, "dipole_e_Å": 0.15}]}, "structures": {"about": "Positions in Å of the reacting groups and the atoms that hold them, with the vacuum along +z. The slab is periodic in its plane, so two bonded atoms may be printed a cell apart. The minima and saddles are r²SCAN+rVV10's.", "the path's start": "Al51 2.82 1.65 12.87; Al52 1.41 4.05 13.52; Si65 0.85 2.89 16.79; C66 1.22 3.29 18.59; H67 0.88 4.27 18.91; H68 0.69 2.55 19.20; H69 2.28 3.20 18.83; C70 -0.99 2.76 16.59; H71 -1.34 1.87 17.13; H72 -1.30 2.64 15.55; H73 -1.52 3.62 17.00; C74 1.71 1.29 16.40; H75 1.52 0.60 17.23; H76 2.80 1.39 16.31; H77 1.35 0.82 15.49; C78 0.72 5.49 16.10; N79 1.49 4.26 15.76; C80 2.91 4.50 16.13; H81 -0.31 5.39 15.79; H82 1.16 6.34 15.58; H83 0.76 5.69 17.18; H84 3.51 3.62 15.92; H85 2.99 4.76 17.19; H86 3.30 5.33 15.54", "the saddle": "Al51 2.82 1.65 13.19; Al52 1.39 4.04 13.42; Si65 2.13 1.88 15.95; C66 2.86 2.61 17.54; H67 2.26 3.38 18.01; H68 2.94 1.77 18.24; H69 3.87 3.01 17.41; C70 0.36 1.32 16.28; H71 0.29 0.24 16.11; H72 -0.42 1.78 15.67; H73 0.10 1.51 17.32; C74 3.09 0.21 16.07; H75 2.90 -0.19 17.08; H76 4.17 0.34 15.96; H77 2.76 -0.54 15.35; C78 0.28 4.42 16.07; N79 1.52 4.06 15.37; C80 2.57 4.98 15.84; H81 -0.57 3.87 15.68; H82 0.07 5.50 15.97; H83 0.37 4.21 17.15; H84 3.55 4.64 15.51; H85 2.57 5.05 16.92; H86 2.41 5.99 15.44", "the path's end": "Al51 2.84 1.57 13.21; Al52 1.36 4.07 13.49; Si65 3.12 1.11 15.70; C66 4.08 2.51 16.52; H67 3.64 3.48 16.31; H68 4.10 2.35 17.60; H69 5.12 2.53 16.17; C70 1.43 0.96 16.51; H71 0.89 0.08 16.14; H72 0.81 1.84 16.32; H73 1.54 0.86 17.60; C74 4.05 -0.47 16.15; H75 4.08 -0.54 17.24; H76 5.08 -0.48 15.79; H77 3.56 -1.38 15.78; C78 -0.13 4.26 16.00; N79 1.10 4.50 15.27; C80 1.92 5.46 15.99; H81 -0.74 3.49 15.52; H82 -0.75 5.17 16.08; H83 0.08 3.93 17.03; H84 2.88 5.60 15.49; H85 2.11 5.12 17.01; H86 1.43 6.44 16.06"}, "run_times": ["search for the step's paths with the learned potential PET-MAD and D3(BJ) (86 atoms): 4,946 s on 16 vCPUs (AMD EPYC).", "first guesses at the step's saddles with the learned potential PET-MAD and D3(BJ) (86 atoms): 372 s on 16 vCPUs (AMD EPYC).", "searches for saddles and their ends with a learned potential, and not DFT, 3 runs (86 atoms): 17 to 118 s each on one shared H100.", "turning groups about their bonds, with no energies: 4 s on 4 vCPUs (AMD EPYC).", "relaxations with a learned potential, and not DFT, 2 runs (86 atoms): 16 to 39 s each on one shared H100.", "checks of the proposed structures with the learned potential PET-MAD and D3(BJ), 2 runs (86 atoms): 21 to 102 s each on 8 vCPUs (AMD EPYC).", "r²SCAN+rVV10 relaxation in our DFT code, with the learned potential PET-MAD choosing the steps, 10 runs (64 to 86 atoms): 28 to 355 s each on 16 vCPUs (AMD EPYC, AMD EPYC 9755, Intel Xeon, Intel Xeon 6975P-C).", "r²SCAN+rVV10 single point in our DFT code, with a search for lower electronic states, 13 runs (64 to 86 atoms): 92 to 349 s each on 16 vCPUs (AMD EPYC, AMD EPYC 9755, Intel Xeon).", "r²SCAN+rVV10 relaxation of a molecule in our DFT code, with the learned potential PET-MAD choosing the steps (22 atoms): 36 s on 8 vCPUs (AMD EPYC).", "r²SCAN+rVV10 single point of a molecule in our DFT code, with a search for lower electronic states (22 atoms): 35 s on 8 vCPUs (AMD EPYC).", "r²SCAN+rVV10 search for saddles and their ends in our DFT code, with the learned potential PET-MAD choosing the steps (86 atoms): 2,393 s on 16 vCPUs (AMD EPYC).", "search for the lowest product with the learned potential PET-MAD and D3(BJ) (86 atoms): 293 s on 16 vCPUs (Intel Xeon).", "rev-vdW-DF2 single point in our DFT code, with a search for lower electronic states, 2 runs (64 to 86 atoms): 70 to 181 s each on 16 vCPUs (AMD EPYC, AMD EPYC 9755).", "RPBE single point in our DFT code, with a search for lower electronic states, 2 runs (64 to 86 atoms): 71 to 190 s each on 16 vCPUs (AMD EPYC, AMD EPYC 9755).", "rev-vdW-DF2 single point of a molecule in our DFT code, with a search for lower electronic states (22 atoms): 20 s on 8 vCPUs (AMD EPYC).", "RPBE single point of a molecule in our DFT code, with a search for lower electronic states (22 atoms): 12 s on 8 vCPUs (AMD EPYC).", "rev-vdW-DF2 single points on 3 structures in our DFT code, with a search for lower electronic states (86 atoms): 430 s on 16 vCPUs (AMD EPYC).", "RPBE single points on 3 structures in our DFT code, with a search for lower electronic states (86 atoms): 319 s on 16 vCPUs (Intel Xeon).", "r²SCAN+rVV10 force constants by finite differences in our DFT code, 4 runs (64 to 86 atoms): 107 to 840 s each on 16 vCPUs (AMD EPYC).", "r²SCAN+rVV10 force constants by finite differences in our DFT code (22 atoms): 260 s on 8 vCPUs (AMD EPYC)."]}